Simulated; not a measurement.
{"formula": "PbTe", "space_group": "Fm-3m", "property": "relaxed structure and ground state", "method": {"name": "rVV10", "program": "VASP 6.6.1", "in_general": "The crystal is relaxed with density functional theory in VASP, a plane-wave PAW code, using rVV10, a nonlocal van der Waals functional, with spin. DFT starts from a learned potential's guess (PET-MAD or PET-OMat) where that lies near the starting structure, and from the starting structure too where the guess goes far. A few collinear magnetic orders are tried wherever a moment survives, and the relaxation keeps the starting symmetry unless such an order lowers it. All this is at 0 K, for perfectly ordered crystals, without zero-point energy, spin–orbit coupling or a Hubbard U. VASP gives the energies, forces and stresses, and our own optimiser moves the atoms and the cell, with the stress corrected for the finite cutoff.", "caveats": ["Spin–orbit coupling, which is left out, may narrow or close this gap. In our tests on 186 insulators with lead, pooled over methods from PBE and r²SCAN to hybrids and G₀W₀, it took 0.3 eV off the gap in the median, and up to 1.4."]}, "values": {"volume_Å3_per_atom": 36.07, "density_g_per_cm3": 7.71, "formation_energy_eV_per_atom": -0.398, "band_gap_eV": 0.77, "least_direct_gap_eV": 0.77, "magnetic_order": "none"}, "structure": {"cell": {"a": 6.608}, "sites": [["Pb", "4a", 0, 0, 0], ["Te", "4b", 0.5, 0.5, 0.5]], "relaxed_in": "rVV10", "starting_structure": "a measured one from the Crystallography Open Database", "before_relaxation": {"space_group": "Fm-3m", "cell": {"a": 6.454}, "sites": [["Pb", "4a", 0, 0, 0], ["Te", "4b", 0.5, 0.5, 0.5]]}}, "measured": ["Measured at 298 K: a = 6.454 Å (Noda et al., Acta Crystallographica C, 1987; COD 9011358). The relaxed volume is 7.3% larger."], "notes_on_the_results": {"notes": ["Relaxed PbTe: space group Fm-3m, 2 atoms in the primitive cell, 36.07 Å³ per atom, 7.71 g/cm³", "Neighbours: Pb has 6 Te at 3.30 Å [PbTe₆ octahedron]. Te has 6 Pb at 3.30 Å.", "Formation energy: −0.398 eV per atom, from fcc Pb (space group Fm-3m) and trigonal Te (space group P3_121).", "Magnetism: no moments survive from a start with parallel spins.", "Band gap (rVV10): 0.77 eV, direct, at L. Spin–orbit coupling, which is left out, may narrow or close this gap. In our tests on 186 insulators with lead, pooled over methods from PBE and r²SCAN to hybrids and G₀W₀, it took 0.3 eV off the gap in the median, and up to 1.4."]}, "run_times": {"this_calculation": ["VASP, rVV10 single point (2 atoms, 4×4×4 k-mesh, spin-polarised, light settings): 16 s on 16 vCPUs (AMD EPYC).", "The learned potential PET-OMat, finite-difference Hessian to precondition DFT's relaxation, 2 runs (2 atoms): 6 to 7 s each on 4 vCPUs (AMD EPYC).", "VASP, rVV10 relaxation, 2 runs (2 atoms, 3 steps): 32 s (5×5×5 k-mesh) and 40 s (7×7×7 k-mesh) on 16 vCPUs (AMD EPYC).", "VASP, rVV10 single point with band energies (2 atoms, 5×5×5 k-mesh, bands at 61 k-points): 22 s on 16 vCPUs (AMD EPYC).", "Together these used 30 vCPU-minutes."]}}